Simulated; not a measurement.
{"formula": "Ti2Pd2Cu3", "space_group": "C2/m", "property": "relaxed structure and formation energy", "method": {"name": "r²SCAN", "program": "dft", "known_error": "On alloys and other crystals with few anions or none in our tests, it missed measured formation enthalpies by 0.05 eV per atom and volumes by 1.5% on average. Its competing phases and elements may have used any of our builds. Put on one zero, their energies agreed within 0.13 meV per atom in nine of ten, but about one magnetic run in fifty ended in another state."}, "notes": ["A learned potential took the relaxation's first steps, and DFT finished it. No distortion of lower symmetry was looked for, except any that an order of spins or orbitals brings, so the crystal may be unstable against one.", "The hull is built from a list of measured and predicted phases of these elements, in the same method. Most of those were relaxed by a learned potential and then loosely by DFT, which in a few left the potential's cell as it was.", "In our tests the cohesive energies of 22 transition metals missed by 0.4 eV per atom on average, and a compound carries its elements' errors in proportion.", "The states at the Fermi level are averaged over about 0.1 eV.", "A label such as Cu1 counts that element's sites, in the structure's order.", "The formation energy is relative to ω-Ti (lower in r²SCAN than its usual form), fcc Pd (ferromagnetic in r²SCAN, unlike the real metal; the moments lower that metal by about 10 meV per Pd atom) and fcc Cu.", "Our list of phases has no other structure of this formula, so none was compared."], "structure": {"cell": {"a": 8.658, "b": 3.513, "c": 6.376, "beta": 96.46}, "sites": [["Ti", "4i", 0.4176, 0, 0.2803], ["Pd", "4i", 0.1366, 0, 0.4109], ["Cu", "2a", 0, 0, 0], ["Cu", "4i", 0.2948, 0, 0.8782]], "relaxed_in": "r²SCAN", "before_relaxation": {"source": "a calculated one from the Alexandria database", "space_group": "C2/m", "cell": {"a": 8.754, "b": 3.563, "c": 6.405, "beta": 96.56}, "sites": [["Ti", "4i", 0.418, 0, 0.2811], ["Pd", "4i", 0.1365, 0, 0.4125], ["Cu", "2a", 0, 0, 0], ["Cu", "4i", 0.2945, 0, 0.8769]]}}, "values": {"formation_energy_eV_per_atom": -0.331, "energy_above_hull_meV_per_atom": 60, "cohesive_energy_eV_per_atom": 4.51, "band_gap_eV": 0.0, "states_at_fermi_level_per_eV_per_atom": 0.52, "unenhanced_sommerfeld_coefficient_mJ_per_K2_per_mol_of_atoms": 1.23, "density_g_per_cm3": 8.6, "volume_Å3_per_atom": 13.77, "magnetic_order": "none", "dimensions_of_bonding": 3, "is_polar": false, "nearest_neighbours_Å": {"Cu–Cu": 2.52, "Ti–Pd": 2.65}, "neighbours": {"Ti": "5 Pd (2 at 2.65, 1 at 2.66 and 2 at 2.72 Å), 6 Cu (5 at 2.66 and 1 at 2.79 Å) and 1 Ti at 3.00 Å [cuboctahedron]", "Pd": "5 Ti (2 at 2.65, 1 at 2.66 and 2 at 2.72 Å), 4 Cu (2 at 2.66, 1 at 2.75 and 1 at 3.14 Å) and 3 Pd (1 at 2.74 and 2 at 2.78 Å)", "Cu1": "6 Cu (4 at 2.56 and 2 at 2.75 Å), 4 Ti at 2.66 Å and 2 Pd at 2.75 Å [cuboctahedron]", "Cu2": "5 Cu (2 at 2.52, 2 at 2.56 and 1 at 2.75 Å), 4 Ti (3 at 2.66 and 1 at 2.79 Å) and 3 Pd (2 at 2.66 and 1 at 3.14 Å)"}, "lowest_mixture_of_other_formulas": [{"formula": "TiPdCu", "space_group": "Pnma", "share_of_atoms": 0.857, "formation_energy_eV_per_atom": -0.456, "structure_is_by_analogy": true}, {"formula": "Cu", "share_of_atoms": 0.143}], "energy_above_that_mixture_meV_per_atom": 60}, "notes_on_the_results": {"notes": ["No lower state came from starting with parallel or opposed spins."]}, "run_times": {"relaxation_and_ground_state": ["The learned potential PET-MAD, first guess at the structure, which DFT may not use (7 atoms): 12 s on 4 vCPUs (AMD EPYC).", "r²SCAN single point, 8 runs (7 atoms): from 8 s (320 k-points, light settings) to 23 s (320 k-points, spin-polarised, light settings) on 4 vCPUs (AMD EPYC), summing to 1.8 min.", "r²SCAN single point, 5 runs: from 12 s (7 atoms, 960 k-points) to 28 s (14 atoms, 192 k-points, spin-polarised, light settings) on 16 vCPUs (AMD EPYC), summing to 92 s.", "r²SCAN relaxation (7 atoms, 432 k-points, 7 steps): 12 s on 16 vCPUs (AMD EPYC).", "r²SCAN single point with band energies (7 atoms, 480 k-points, bands at 614 k-points): 11 s on 16 vCPUs (Intel Xeon).", "Together these used 39 vCPU-minutes."]}}